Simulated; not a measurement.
{"material": "amorphous Al₁O₀.₆N₀.₆ on monolayer WSe₂", "family": "amorphous insulators on monolayer channels", "design": {"channel": "WSe2", "host": "Al", "guest": null, "share": 0.3, "nitrogen": 0.5}, "what": "one periodic stack of amorphous Al₁O₀.₆N₀.₆ and monolayer WSe₂, with two interfaces", "formula": "Al74W12H8N46O46Se24", "method": "A stack is periodic, with one perfect trigonal prismatic sheet of 12 formula units between the two faces of a film of the insulator. The film was melted and quenched alone by the learned potential PET-MAD, with every mass set to 25 u, and four hydrogens on each face, which extra anions balance (two H₂O in an oxide). Restraints kept it within 21 Å, the anions apart, and each hydrogen on an anion near its face. That potential, with D3's dispersion, laid the sheet on the film and set the stack's height. Then r²SCAN+rVV10 relaxed its atoms for up to about eight steps at Γ, and r²SCAN at one other k-point lined up the sheet and the film's middle by the potentials at their atoms. The insulator's edges are medians over 6 cells of the glass alone, which PET-MAD quenched and r²SCAN relaxed. They are from PBE0 with 1/ε∞ of exact exchange, in one snapshot of PET-MAD's zero-point and 300 K vibrations. The sheet is cut from the 2H crystal, as r²SCAN+rVV10 relaxes that. Its edges are the free sheet's in HSE06, each moved as spin–orbit coupling moves r²SCAN's. The code is our DFT code, but for the crystal, the spin–orbit shifts and the glass's ε∞, which are VASP's.", "check_against_measurements": {"summary": "This method failed its check, against 20 barriers for holes by photoemission on MoS₂ and WS₂ of one or more layers. A change of insulator was 1.31 eV off (root mean square), where 0.5 was allowed and predicting no change gives 1.28. The values were 1.0 eV off, and the worst, one each of TiO₂ and ZnO, 2.5 eV. Three changes of channel on silica were 0.95 eV off, against 0.57. Six conduction edges by internal photoemission were from 0.4 eV too low to 1.4 eV too high. These figures are from before hydrogen was tethered to the anions in the melt. The channel's gap, which the barrier for electrons subtracts, is unchecked, as are the density, the permittivity and the bonds.", "properties": {}}, "caveats": ["The barriers rest on the dipoles of the film's faces, which the potential and the assumed amount of hydrogen set, and the standard errors leave that out. The potential feels no long-range field, and nothing keeps a film unpolarised. So a stack's barriers are for the film's middle, between faces whose own can differ by 2 eV. An insulator that is grown on a sheet may meet it quite differently, and its screening of the sheet's gap isn't included.", "A stack has a gap if r²SCAN gives it over 0.3 eV at its one k-point. The others are averaged in, and the mean is unsound if they are the majority.", "By our own rule, a cell is partly crystallised if its cations' strongest Bragg peak is over half a perfect crystal's. Glassy ones have 0.15 to 0.4 of it, and some lie between.", "The hybrid's gaps of these glasses can miss those of real films by about 2 eV either way. Silica's is 9.9 eV against a measured 8.9 (Afanas'ev and Stesmans, 2000).", "The quick quench leaves defects in some films, such as molecules of water, or silicon with under four anions."], "this_stack": {"electron_barrier_ev": 1.301, "hole_barrier_ev": 1.633, "r2scan_gap_at_one_k_point_ev": 1.765}, "mean_of_all_stacks": {"electron_barrier_ev": 1.141, "hole_barrier_ev": 1.794, "percent_with_a_gap": 100.0}, "partly_crystallised": false, "strongest_bragg_peak_of_the_cations": 0.213, "closest_pair_across_without_hydrogen": {"atoms": "Se–N", "angstrom": 3.01}, "hydrogens_on_no_anion": 0, "oxygens_with_two_or_more_hydrogens": 0, "quench_ps": 14.4, "structure_from_learned_potential": {"lattice_angstrom": [[11.424, 0.0, 0.0], [-5.712, 9.894, 0.0], [0.0, 0.0, 25.751]], "sites_fractional": [["W", 0.146, 0.6756, 0.0632], ["Se", 0.8128, 0.3407, 0.9982], ["Se", 0.8121, 0.341, 0.1276], ["W", 0.3122, 0.0071, 0.0621], ["Se", 0.979, 0.6732, 0.9979], ["Se", 0.9778, 0.6736, 0.1272], ["W", 0.1457, 0.1742, 0.0615], ["Se", 0.8111, 0.84, 0.9983], ["Se", 0.8124, 0.8403, 0.1267], ["W", 0.3144, 0.5074, 0.063], ["Se", 0.9789, 0.1747, 0.9975], ["Se", 0.9799, 0.1735, 0.1272], ["W", 0.478, 0.8401, 0.0634], ["Se", 0.1473, 0.5077, 0.0002], ["Se", 0.1459, 0.5074, 0.1274], ["W", 0.4778, 0.3403, 0.0615], ["Se", 0.1455, 0.0066, 0.9971], ["Se", 0.145, 0.0077, 0.126], ["W", 0.6442, 0.6732, 0.0625], ["Se", 0.3121, 0.3412, 0.9967], ["Se", 0.312, 0.3392, 0.1262], ["W", 0.8135, 0.0082, 0.0623], ["Se", 0.4786, 0.6749, 0.9982], ["Se", 0.4798, 0.6741, 0.1278], ["W", 0.646, 0.1753, 0.0627], ["Se", 0.3124, 0.84, 0.9981], ["Se", 0.3124, 0.842, 0.1278], ["W", 0.8119, 0.5068, 0.0623], ["Se", 0.4794, 0.1736, 0.9973], ["Se", 0.4776, 0.1752, 0.1263], ["W", 0.9789, 0.84, 0.0621], ["Se", 0.6445, 0.5069, 0.9977], ["Se", 0.6445, 0.5062, 0.1268], ["W", 0.9781, 0.3394, 0.0632], ["Se", 0.644, 0.0074, 0.9992], ["Se", 0.6477, 0.0077, 0.1266], ["Al", 0.2416, 0.9748, 0.5748], ["N", 0.365, 0.1882, 0.7614], ["Al", 0.3583, 0.6794, 0.4149], ["O", 0.5051, 0.7129, 0.4611], ["Al", 0.6048, 0.0223, 0.2896], ["Al", 0.547, 0.0037, 0.5577], ["Al", 0.252, 0.2086, 0.632], ["Al", 0.0727, 0.2211, 0.3253], ["N", 0.3709, 0.8453, 0.4404], ["Al", 0.1109, 0.9657, 0.3194], ["O", 0.7044, 0.7838, 0.7941], ["N", 0.4004, 0.6351, 0.2694], ["Al", 0.3854, 0.0201, 0.2712], ["Al", 0.3074, 0.7237, 0.5899], ["O", 0.0874, 0.7415, 0.6967], ["Al", 0.5969, 0.5086, 0.8823], ["Al", 0.1868, 0.6644, 0.681], ["Al", 0.8515, 0.0876, 0.8308], ["N", 0.1824, 0.1575, 0.8575], ["Al", 0.3431, 0.4564, 0.2974], ["N", 0.8596, 0.4458, 0.6945], ["O", 0.9705, 0.2466, 0.8577], ["Al", 0.6254, 0.3153, 0.8415], ["N", 0.9351, 0.6692, 0.3542], ["N", 0.1719, 0.719, 0.8109], ["N", 0.8789, 0.4632, 0.5648], ["Al", 0.1038, 0.5491, 0.8298], ["Al", 0.3939, 0.4686, 0.5634], ["O", 0.4179, 0.471, 0.7492], ["Al", 0.7257, 0.6809, 0.5838], ["Al", 0.6606, 0.3041, 0.696], ["Al", 0.833, 0.2271, 0.3775], ["O", 0.1415, 0.6081, 0.6159], ["Al", 0.7109, 0.3025, 0.5686], ["Al", 0.2031, 0.0793, 0.7367], ["Al", 0.3247, 0.3722, 0.4478], ["N", 0.521, 0.0368, 0.2316], ["O", 0.9321, 0.9025, 0.3176], ["Al", 0.3531, 0.2165, 0.3648], ["Al", 0.3453, 0.7979, 0.7934], ["N", 0.5814, 0.3054, 0.5222], ["O", 0.1483, 0.5136, 0.7159], ["Al", 0.2162, 0.4999, 0.5041], ["N", 0.4226, 0.9242, 0.3208], ["Al", 0.8307, 0.4946, 0.7615], ["N", 0.8453, 0.0138, 0.6177], ["Al", 0.5831, 0.2069, 0.4656], ["Al", 0.5555, 0.9085, 0.4683], ["N", 0.4806, 0.3583, 0.848], ["Al", 0.2795, 0.4926, 0.7601], ["N", 0.9351, 0.0295, 0.7876], ["N", 0.2459, 0.4929, 0.432], ["O", 0.6818, 0.6661, 0.2864], ["Al", 0.7948, 0.9667, 0.5506], ["Al", 0.6222, 0.24, 0.3608], ["O", 0.604, 0.6603, 0.891], ["Al", 0.8799, 0.6999, 0.4253], ["O", 0.9663, 0.909, 0.437], ["N", 0.2731, 0.3546, 0.5142], ["O", 0.8792, 0.4694, 0.2715], ["O", 0.3914, 0.3709, 0.6154], ["Al", 0.4786, 0.9297, 0.6925], ["Al", 0.9765, 0.7826, 0.6593], ["N", 0.9489, 0.0738, 0.503], ["O", 0.561, 0.0595, 0.4908], ["O", 0.9763, 0.1414, 0.2716], ["N", 0.7105, 0.1743, 0.3251], ["N", 0.2256, 0.4836, 0.8342], ["O", 0.1877, 0.1523, 0.3261], ["Al", 0.82, 0.4935, 0.6306], ["Al", 0.03, 0.4576, 0.581], ["Al", 0.7324, 0.8689, 0.6626], ["Al", 0.016, 0.1607, 0.734], ["N", 0.4876, 0.7178, 0.3601], ["O", 0.9532, 0.4078, 0.3719], ["N", 0.2095, 0.6603, 0.3602], ["N", 0.6963, 0.144, 0.5897], ["O", 0.6831, 0.417, 0.3563], ["N", 0.7278, 0.9766, 0.8805], ["O", 0.3549, 0.785, 0.657], ["Al", 0.2304, 0.8104, 0.4927], ["Al", 0.0947, 0.2314, 0.533], ["N", 0.6268, 0.9039, 0.7103], ["O", 0.0604, 0.3696, 0.5315], ["N", 0.6439, 0.3566, 0.6288], ["Al", 0.3496, 0.1801, 0.839], ["N", 0.1292, 0.1337, 0.6873], ["Al", 0.8407, 0.1674, 0.631], ["N", 0.8852, 0.8622, 0.6884], ["O", 0.2552, 0.1938, 0.4231], ["N", 0.7487, 0.4992, 0.8699], ["O", 0.6851, 0.917, 0.2914], ["O", 0.5109, 0.876, 0.8201], ["N", 0.885, 0.1924, 0.7056], ["Al", 0.1087, 0.7378, 0.3796], ["N", 0.6463, 0.3688, 0.7637], ["Al", 0.3724, 0.9556, 0.3856], ["N", 0.929, 0.1303, 0.3746], ["Al", 0.7174, 0.0877, 0.7315], ["O", 0.4177, 0.1803, 0.3045], ["N", 0.197, 0.9362, 0.3764], ["O", 0.7161, 0.2389, 0.8754], ["N", 0.8926, 0.6755, 0.777], ["Al", 0.6042, 0.0504, 0.8492], ["Al", 0.8668, 0.489, 0.3367], ["Al", 0.1434, 0.2912, 0.8369], ["N", 0.8068, 0.5754, 0.4761], ["O", 0.1107, 0.1554, 0.5895], ["Al", 0.9497, 0.5727, 0.5042], ["N", 0.7204, 0.6831, 0.3913], ["Al", 0.003, 0.0175, 0.6378], ["Al", 0.5784, 0.7334, 0.2965], ["O", 0.3657, 0.9179, 0.7444], ["Al", 0.6286, 0.4788, 0.4956], ["Al", 0.8183, 0.7241, 0.3282], ["N", 0.581, 0.1197, 0.7084], ["O", 0.0127, 0.4944, 0.8923], ["Al", 0.5308, 0.707, 0.5328], ["N", 0.3525, 0.6092, 0.5553], ["O", 0.4672, 0.1527, 0.4008], ["N", 0.2113, 0.9976, 0.256], ["Al", 0.4609, 0.0986, 0.7633], ["O", 0.1799, 0.3958, 0.3283], ["Al", 0.9913, 0.9295, 0.5122], ["Al", 0.8822, 0.8474, 0.7594], ["O", 0.1303, 0.619, 0.5121], ["Al", 0.2875, 0.188, 0.2641], ["O", 0.9861, 0.3363, 0.6291], ["O", 0.1373, 0.3067, 0.7669], ["Al", 0.05, 0.9982, 0.8318], ["O", 0.7191, 0.2496, 0.4219], ["O", 0.8363, 0.8257, 0.5433], ["Al", 0.9784, 0.38, 0.6965], ["N", 0.4803, 0.112, 0.8357], ["N", 0.3389, 0.881, 0.5573], ["N", 0.5786, 0.5703, 0.5412], ["Al", 0.6212, 0.7602, 0.4078], ["Al", 0.1623, 0.0086, 0.4372], ["Al", 0.4856, 0.2843, 0.5929], ["O", 0.3167, 0.3431, 0.248], ["N", 0.097, 0.933, 0.7747], ["Al", 0.3593, 0.7384, 0.3187], ["Al", 0.89, 0.0256, 0.4347], ["Al", 0.858, 0.0132, 0.3093], ["Al", 0.5919, 0.4989, 0.3791], ["Al", 0.8845, 0.3425, 0.8612], ["O", 0.075, 0.908, 0.6117], ["O", 0.5088, 0.4354, 0.4406], ["O", 0.3859, 0.6824, 0.76], ["O", 0.9338, 0.4406, 0.8017], ["Al", 0.8634, 0.6626, 0.8466], ["N", 0.6127, 0.8904, 0.5352], ["Al", 0.4828, 0.3748, 0.7718], ["O", 0.7309, 0.1124, 0.798], ["N", 0.1652, 0.9507, 0.505], ["O", 0.8437, 0.6545, 0.6215], ["O", 0.0596, 0.722, 0.4465], ["N", 0.9061, 0.8367, 0.8702], ["Al", 0.7205, 0.8126, 0.8641], ["Al", 0.0807, 0.7702, 0.7678], ["O", 0.4247, 0.402, 0.3483], ["Al", 0.1336, 0.4811, 0.3757], ["Al", 0.5643, 0.7931, 0.769], ["N", 0.3446, 0.124, 0.6111], ["O", 0.6368, 0.7373, 0.6201], ["O", 0.7071, 0.9333, 0.4292], ["H", 0.5693, 0.1027, 0.2025], ["H", 0.1614, 0.9463, 0.2235], ["H", 0.8421, 0.378, 0.2593], ["H", 0.3798, 0.6259, 0.2306], ["H", 0.3062, 0.5458, 0.8568], ["H", 0.9281, 0.8482, 0.9089], ["H", 0.7646, 0.0078, 0.9169], ["H", 0.0609, 0.4945, 0.9233]]}, "structure_after_r2scan": {"lattice_angstrom": [[11.424, 0.0, 0.0], [-5.712, 9.894, 0.0], [0.0, 0.0, 25.751]], "sites_fractional": [["W", 0.0946, 0.6437, 0.0649], ["Se", 0.7622, 0.309, 0.9992], ["Se", 0.7607, 0.3089, 0.1293], ["W", 0.2621, 0.9749, 0.0634], ["Se", 0.9289, 0.6412, 0.9986], ["Se", 0.9269, 0.6419, 0.1295], ["W", 0.0948, 0.1429, 0.063], ["Se", 0.7617, 0.8081, 0.9986], ["Se", 0.7615, 0.8087, 0.1282], ["W", 0.2641, 0.4745, 0.0648], ["Se", 0.9289, 0.144, 0.9984], ["Se", 0.9277, 0.14, 0.1288], ["W", 0.4274, 0.8077, 0.0638], ["Se", 0.0967, 0.475, 0.0027], ["Se", 0.0954, 0.475, 0.1294], ["W", 0.4264, 0.3078, 0.0629], ["Se", 0.0951, 0.9751, 0.9986], ["Se", 0.094, 0.9752, 0.1275], ["W", 0.5948, 0.6425, 0.0632], ["Se", 0.2611, 0.3093, 0.9978], ["Se", 0.2607, 0.306, 0.1285], ["W", 0.7626, 0.9753, 0.0628], ["Se", 0.4274, 0.6413, 0.9987], ["Se", 0.43, 0.6426, 0.1287], ["W", 0.5949, 0.1424, 0.0639], ["Se", 0.2606, 0.8074, 0.9988], ["Se", 0.2626, 0.8099, 0.1293], ["W", 0.7623, 0.4756, 0.0637], ["Se", 0.4284, 0.1414, 0.9982], ["Se", 0.427, 0.143, 0.1281], ["W", 0.9274, 0.8069, 0.0635], ["Se", 0.5947, 0.4752, 0.9985], ["Se", 0.5937, 0.4748, 0.1279], ["W", 0.9263, 0.3066, 0.0649], ["Se", 0.5931, 0.9752, 0.9988], ["Se", 0.5967, 0.9739, 0.1274], ["Al", 0.2523, 0.98, 0.5749], ["N", 0.3738, 0.1943, 0.7608], ["Al", 0.3701, 0.6857, 0.4145], ["O", 0.5161, 0.7198, 0.4607], ["Al", 0.6174, 0.0314, 0.2886], ["Al", 0.5574, 0.0101, 0.557], ["Al", 0.2622, 0.2125, 0.6324], ["Al", 0.0848, 0.2279, 0.3244], ["N", 0.3827, 0.8517, 0.4394], ["Al", 0.1226, 0.9721, 0.319], ["O", 0.7121, 0.7895, 0.7949], ["N", 0.413, 0.6419, 0.2689], ["Al", 0.3971, 0.0275, 0.2704], ["Al", 0.3181, 0.7302, 0.5898], ["O", 0.0969, 0.748, 0.697], ["Al", 0.599, 0.5152, 0.8811], ["Al", 0.1972, 0.6719, 0.681], ["Al", 0.8598, 0.0939, 0.8312], ["N", 0.1912, 0.1635, 0.8573], ["Al", 0.3559, 0.4629, 0.2961], ["N", 0.8692, 0.4523, 0.6942], ["O", 0.9794, 0.2531, 0.8575], ["Al", 0.6329, 0.3233, 0.8415], ["N", 0.9482, 0.6774, 0.3541], ["N", 0.1817, 0.7264, 0.8115], ["N", 0.8902, 0.4705, 0.5643], ["Al", 0.1132, 0.556, 0.8297], ["Al", 0.4052, 0.4742, 0.5636], ["O", 0.4286, 0.4794, 0.7475], ["Al", 0.7363, 0.6878, 0.5836], ["Al", 0.6704, 0.3104, 0.6962], ["Al", 0.8459, 0.2335, 0.3774], ["O", 0.1521, 0.6152, 0.6157], ["Al", 0.7223, 0.3089, 0.5685], ["Al", 0.2107, 0.0846, 0.7375], ["Al", 0.3361, 0.3777, 0.4478], ["N", 0.5366, 0.0535, 0.2311], ["O", 0.944, 0.9093, 0.3168], ["Al", 0.3652, 0.2242, 0.3638], ["Al", 0.3551, 0.8062, 0.7937], ["N", 0.592, 0.311, 0.5222], ["O", 0.1587, 0.5199, 0.7151], ["Al", 0.228, 0.5061, 0.504], ["N", 0.4347, 0.9306, 0.3194], ["Al", 0.8397, 0.5013, 0.761], ["N", 0.8554, 0.0195, 0.6176], ["Al", 0.5966, 0.214, 0.4658], ["Al", 0.5666, 0.9136, 0.468], ["N", 0.4866, 0.3651, 0.8464], ["Al", 0.289, 0.4991, 0.7598], ["N", 0.9431, 0.0361, 0.7875], ["N", 0.2582, 0.4984, 0.4313], ["O", 0.6946, 0.6736, 0.2857], ["Al", 0.8051, 0.9747, 0.5503], ["Al", 0.6358, 0.2473, 0.3609], ["O", 0.6065, 0.6663, 0.8921], ["Al", 0.8922, 0.7068, 0.425], ["O", 0.9782, 0.9154, 0.4363], ["N", 0.2843, 0.361, 0.514], ["O", 0.8961, 0.485, 0.271], ["O", 0.4012, 0.3755, 0.6154], ["Al", 0.4877, 0.9361, 0.6929], ["Al", 0.986, 0.7882, 0.6593], ["N", 0.9603, 0.0805, 0.5027], ["O", 0.5717, 0.0647, 0.4897], ["O", 0.9886, 0.1479, 0.2708], ["N", 0.7233, 0.1809, 0.3253], ["N", 0.2349, 0.4897, 0.8339], ["O", 0.1989, 0.1585, 0.3253], ["Al", 0.8307, 0.5002, 0.6303], ["Al", 0.041, 0.464, 0.5811], ["Al", 0.7414, 0.8742, 0.6627], ["Al", 0.0246, 0.1667, 0.734], ["N", 0.5006, 0.7259, 0.3595], ["O", 0.9656, 0.4146, 0.3713], ["N", 0.2222, 0.6666, 0.3598], ["N", 0.7086, 0.1501, 0.5883], ["O", 0.696, 0.4237, 0.3555], ["N", 0.7351, 0.9843, 0.8813], ["O", 0.365, 0.7927, 0.6567], ["Al", 0.2419, 0.8164, 0.4922], ["Al", 0.1061, 0.2375, 0.5333], ["N", 0.6362, 0.9102, 0.7103], ["O", 0.0721, 0.3761, 0.5314], ["N", 0.6552, 0.3623, 0.6284], ["Al", 0.358, 0.1858, 0.8383], ["N", 0.1379, 0.1389, 0.6875], ["Al", 0.8515, 0.1736, 0.6309], ["N", 0.8945, 0.8678, 0.6881], ["O", 0.2672, 0.1996, 0.4223], ["N", 0.752, 0.5065, 0.8717], ["O", 0.6967, 0.9247, 0.29], ["O", 0.5211, 0.884, 0.8199], ["N", 0.894, 0.1984, 0.7053], ["Al", 0.1216, 0.7447, 0.3795], ["N", 0.6558, 0.3762, 0.7635], ["Al", 0.3858, 0.963, 0.3847], ["N", 0.9417, 0.137, 0.3739], ["Al", 0.7267, 0.0939, 0.7317], ["O", 0.427, 0.1856, 0.3038], ["N", 0.2099, 0.9429, 0.3758], ["O", 0.7251, 0.2478, 0.8751], ["N", 0.9007, 0.6813, 0.7779], ["Al", 0.6134, 0.0586, 0.8493], ["Al", 0.8799, 0.4969, 0.3366], ["Al", 0.1525, 0.2973, 0.8366], ["N", 0.8176, 0.5791, 0.4748], ["O", 0.1216, 0.1606, 0.5894], ["Al", 0.9608, 0.5782, 0.5036], ["N", 0.7321, 0.6889, 0.3907], ["Al", 0.0123, 0.0225, 0.638], ["Al", 0.5913, 0.7407, 0.2959], ["O", 0.3748, 0.9249, 0.7444], ["Al", 0.64, 0.4845, 0.4956], ["Al", 0.8305, 0.7307, 0.3275], ["N", 0.5908, 0.1261, 0.7083], ["O", 0.0192, 0.5007, 0.8914], ["Al", 0.542, 0.7132, 0.5333], ["N", 0.3633, 0.6146, 0.5554], ["O", 0.4798, 0.1596, 0.3999], ["N", 0.2217, 0.0031, 0.2552], ["Al", 0.4702, 0.1053, 0.7632], ["O", 0.193, 0.4021, 0.3277], ["Al", 0.0027, 0.9366, 0.513], ["Al", 0.8923, 0.8538, 0.7596], ["O", 0.1423, 0.6253, 0.5113], ["Al", 0.2981, 0.1936, 0.2634], ["O", 0.9971, 0.3428, 0.629], ["O", 0.1464, 0.3128, 0.7667], ["Al", 0.0568, 0.0042, 0.8326], ["O", 0.7321, 0.257, 0.4217], ["O", 0.8456, 0.8322, 0.5425], ["Al", 0.9879, 0.3863, 0.6966], ["N", 0.4887, 0.1189, 0.8358], ["N", 0.3496, 0.8869, 0.5563], ["N", 0.5897, 0.5764, 0.5408], ["Al", 0.6328, 0.7659, 0.4077], ["Al", 0.1737, 0.0139, 0.437], ["Al", 0.4961, 0.2892, 0.5932], ["O", 0.3286, 0.3488, 0.2469], ["N", 0.1029, 0.9382, 0.7753], ["Al", 0.372, 0.7449, 0.3181], ["Al", 0.9023, 0.0319, 0.4343], ["Al", 0.8697, 0.0194, 0.3082], ["Al", 0.6044, 0.5049, 0.3789], ["Al", 0.893, 0.3484, 0.8597], ["O", 0.0845, 0.9124, 0.6112], ["O", 0.5203, 0.4404, 0.4401], ["O", 0.3946, 0.6896, 0.7603], ["O", 0.9436, 0.4478, 0.8008], ["Al", 0.868, 0.6685, 0.8474], ["N", 0.6229, 0.8965, 0.5348], ["Al", 0.491, 0.3811, 0.7707], ["O", 0.7403, 0.1198, 0.7981], ["N", 0.1762, 0.9569, 0.505], ["O", 0.8538, 0.6608, 0.6209], ["O", 0.0722, 0.7293, 0.446], ["N", 0.9112, 0.8429, 0.8712], ["Al", 0.7256, 0.8184, 0.8651], ["Al", 0.0891, 0.7763, 0.7686], ["O", 0.4381, 0.4094, 0.3473], ["Al", 0.1462, 0.487, 0.375], ["Al", 0.573, 0.7991, 0.7691], ["N", 0.3559, 0.1287, 0.6115], ["O", 0.6463, 0.7432, 0.6199], ["O", 0.7194, 0.9395, 0.4287], ["H", 0.5875, 0.1285, 0.2052], ["H", 0.1706, 0.95, 0.2233], ["H", 0.8604, 0.3961, 0.2565], ["H", 0.3922, 0.6335, 0.2301], ["H", 0.3153, 0.5522, 0.8567], ["H", 0.9359, 0.8538, 0.9097], ["H", 0.7736, 0.0162, 0.9175], ["H", 0.0656, 0.4974, 0.9224]]}, "definitions": "The barrier for holes is the channel's valence edge less the insulator's, and that for electrons is the insulator's conduction edge less the channel's. By our own rule, the glass's valence edge passes over one filled level for every 20 anions, which in oxides usually puts it 0.2 to 0.7 eV under the highest, and with nitrogen can put it further. Its conduction edge passes over up to as many empty levels that are spread over fewer than ten atoms.", "run_times": ["r²SCAN and HSE06 on the channel in our DFT code, 2 runs (3 to 12 atoms): 24 to 45 s each on 16 vCPUs (AMD EPYC, Intel Xeon).", "melt, quench and vibrations of the glass with PET-MAD, 6 runs (132 atoms): 2,852 to 2,933 s each on 4 vCPUs (AMD EPYC).", "r²SCAN relaxation of the glass in our DFT code, 6 runs (132 atoms): 133 to 817 s each on 16 vCPUs (AMD EPYC, Intel Xeon).", "levels of the glass in our DFT code, once with HSE06 and twice with dielectric-dependent PBE0, 6 runs (132 atoms): 118 to 254 s each on 16 vCPUs (AMD EPYC, Intel Xeon).", "melt and quench of the film with PET-MAD, 16 runs (174 atoms): 2,752 to 4,100 s each on 4 vCPUs (AMD EPYC).", "relaxation of the sheet on the film with PET-MAD and D3, 16 runs (210 atoms): 309 to 1,472 s each on 4 vCPUs (AMD EPYC, Intel Xeon).", "r²SCAN+rVV10 relaxation of the stack in our DFT code, 16 runs (210 atoms): 64 to 132 s each on 16 vCPUs (AMD EPYC, Intel Xeon)."]}